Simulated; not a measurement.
{"formula": "Au(O2)F4", "space_group": "P-1", "property": "band gap", "method": {"name": "HSE06, without phonons or spin–orbit coupling", "program": "dft"}, "notes": ["The least direct gap is taken within one spin.", "HSE06 with spin–orbit coupling isn't set up here for magnets.", "Spin–orbit coupling, which is left out, may change this gap.", "Coordinates of k are in the reciprocal axes of the conventional cell.", "The remaining notes are on the crystal's structure and ground state.", "The ground state's two gaps alone don't show whether spin–orbit coupling has inverted the bands.", "r²SCAN+rVV10 can choose the wrong magnetic order, or give one to a crystal that really has none."], "caution": "The crystal's structure or ground state is in some doubt; see the notes after the results.", "structure": {"cell": {"a": 4.012, "b": 4.083, "c": 6.259, "alpha": 78.33, "beta": 83.76, "gamma": 87.34}, "sites": [["Au", "1a", 0, 0, 0], ["O", "2i", 0.38, 0.4298, 0.4987], ["F", "2i", 0.1238, 0.5818, 0.1789], ["F", "2i", 0.3712, 0.9638, 0.7839]], "relaxed_in": "r²SCAN+rVV10", "starting_structure": "a calculated one from the Alexandria database"}, "values": {"band_gap_eV": 1.21, "gap_type": "indirect", "valence_top_at": "zone-boundary point k = (0, 0, 0.5)", "conduction_bottom_at": "zone-boundary point k = (0, 0.5, 0)", "least_direct_gap_eV": 1.3, "least_direct_gap_at": "zone-boundary point k = (0, 0.5, 0)", "band_gap_with_spin_orbit_eV": null, "sizes_of_the_largest_moments_within_atomic_spheres_μB": {"O": 0.3}}, "ground_state": {"method": "r²SCAN+rVV10", "program": "dft", "energy_above_hull_meV_per_atom": 10, "band_gap_eV": 0.3, "band_gap_with_spin_orbit_eV": 0.15, "magnetic_order": "ferromagnetic", "kind_of_order_is_decided_in_this_method": false}, "notes_on_the_results": {"notes": ["Both edges belong to the majority spin.", "The remaining notes are on the crystal's structure and ground state.", "Started from a learned potential's guess instead, DFT relaxes the crystal into another form, with space group P-1 and 13.50 Å³ per atom, which is 6 meV per atom lower, and which the energy above the hull doesn't count.", "The magnetic order is undecided, since the lowest states are too close to rank with confidence.", "The gap depends on the order: in r²SCAN+rVV10 and on the same k-points, another state, with opposed spins and no net moment, has a gap that is 0.09 eV wider."]}, "run_times": {"this_property": ["HSE06 single point with band energies, 2 runs (7 atoms, 75 k-points, spin-polarised): 17 s (bands at 11 k-points) and 21 s (bands at 7 k-points) on 16 vCPUs."]}}